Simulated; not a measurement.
{"material": "anatase TiO₂ with 1 Bi for Ti and 1 Ta for Ti in 8 formula units, in the lowest arrangement found, stress-free", "wanted": "its permittivity, soft modes and gap, as a capacitor's dielectric", "series": ["anatase TiO₂ with 1 M for Ti and 1 Ta for Ti in 8 formula units, in the lowest arrangement found, stress-free: M changes", "anatase TiO₂ with 1 Bi for Ti in 8 formula units, made neutral, in the lowest arrangement found, stress-free: what makes it neutral changes", "anatase TiO₂ with 1 Bi for Ti and 1 M for Ti in 8 formula units, in the lowest arrangement found, stress-free: M changes", "anatase TiO₂ with n times 1 Bi for Ti and 1 Ta for Ti, in the lowest arrangement found, stress-free: the share changes"], "method": "Plane-wave PAW DFT in VASP 6.6.1 (a patched build, r10), at 0 K and without spin, in a neutral periodic cell, Ti₆BiTaO₁₆. It has a cutoff of 600 eV, mostly the GW potentials, a correction for Pulay stress, and 8 k-points, moved a quarter of a step off Γ. The learned potential PET-MAD relaxed all 3 distinct arrangements of the added and missing atoms. It then searched for distortions from 40 shaken starts, and PBEsol relaxed its lowest 3 minima and went on from the lowest. Each functional relaxed the atoms and the lattice itself, and went on downhill wherever a vibration at Γ was unstable, alone or with a strain, whose stiffness was taken from the learned potential. So only distortions with this cell's period were tried. Force constants are by central differences: along all 69 directions in PBEsol, and along the soft and polar ones (16 in r²SCAN+rVV10 and 24 in the LDA) in the others, with PBEsol's between the rest. Optical permittivities and Born charges are by perturbation theory, which VASP doesn't have for meta-GGAs. So each permittivity that is labelled r²SCAN+rVV10 has that functional's structure and forces, but PBEsol's optical part and Born charges on that structure. For fields of 1 MV/cm, the atoms are relaxed at fixed strain under the field's forces on their zero-field Born charges, with the symmetry that the field leaves. Gaps are on a finer mesh through Γ. A hybrid's is for the r²SCAN+rVV10 structure, as PBEsol's gap there plus the hybrid's change from it on a coarse mesh. The dielectric-dependent hybrid is PBE0 with its share of exact exchange set to 1 over PBEsol's mean optical permittivity there.", "definitions": "Permittivities are relative and at fixed strain, for one domain with classical ions at 0 K, and have no part from moving walls, hopping defects or carriers. a, b and c are the conventional axes of the ideal anatase structure, as this cell deforms them. Where it shears them, values along a, b and c are along the three perpendicular directions that lie nearest to them. A mean is a third of the trace. A numerical range is for every force constant being 0.1 eV/Å² stiffer or softer, and a permittivity is given as over a value where a direction that carries a dipole is too flat to resolve. The permittivity between two fields is the change in electric displacement over the change in field, each applied to the relaxed cell. An axis's soft mode is the lowest transverse vibration that gives at least a tenth of the ions' permittivity along it, or else the one that gives most. Where several give about a tenth, a slight change in the forces can change which that is. A negative frequency is an imaginary one. A polar distortion is one that allows a polarisation which the ions on their ideal sites wouldn't, and may be only a dopant's off-centring. Shifts are from the nearest ideal sites, less the anions' mean shift. Their polarisation has no part from the electrons, and includes that of the atoms that move around a dopant or vacancy, which isn't ferroelectricity. Space groups hold within 0.012 Å, and coordinations are Hoppe's effective ones. A cell's framework is the bonds of the cations on Ti's sites, up to 1.3 times each one's mean length. The cell counts as its phase while it keeps most of the ideal framework's bonds, gains few others, and keeps roughly its shape, so it may be tilted, distorted, or rebuilt around a dopant.", "known_errors": ["Against measurements, where the first method is judged by marks that were set beforehand. In these checks alone, a cell with any polar distortion counts as having a 1/ε of 0, since none of the measured crystals is ferroelectric.", "1/ε of rutile, anatase, SnO₂ and GeO₂ at room temperature, in r²SCAN+rVV10, PBEsol and the LDA: 7 values are off by a mean 27%, 31% and 21%, or with signs −23%, −31% and −19% (mark 20%). That misses.", "1/ε of rutile, titanates and BaZrO₃ under 50 K, in r²SCAN+rVV10, PBEsol and the LDA: 6 values are off by a mean 32%, 49% and 31%, or with signs −27%, −49% and −2.7% (mark 20%). That misses.", "1/ε between undoped oxides or their axes, in r²SCAN+rVV10, PBEsol and the LDA: 20 changes are off by 23%, 24% and 26% of their mean size (mark 50%); the sign is right in 20, 20 and 20 of 20 (mark 80%). That passes. Scored again afterwards, with each polar cell's own permittivity: 20 changes are off by 24%, 26% and 26% of their mean size; the sign is right in 20, 19 and 20 of 20.", "1/ε with doping or alloying, in rutile, perovskites and MgO, where Al in rutile has only a sign, in r²SCAN+rVV10, PBEsol and the LDA: 7 changes are off by 132%, 122% and 136% of their mean size (mark 50%); the sign is right in 8, 5 and 7 of 10 (mark 80%). That misses. Scored again afterwards, with each polar cell's own permittivity: 7 changes are off by 62%, 72% and 63% of their mean size; the sign is right in 8, 6 and 7 of 10.", "SrTiO₃'s permittivity between ±1 MV/cm at room temperature, from a fit that is probably extrapolated, and which of two directions in rutile a field lowers more, in r²SCAN+rVV10, PBEsol and the LDA: 1 value is off by 39%, 54% and 17%, or with signs 39%, 54% and 17% (mark 30%); the sign is right in 1, 1 and 1 of 1 (mark 100%). That misses.", "Undoped oxides' soft modes at room temperature, in r²SCAN+rVV10, PBEsol and the LDA: 11 values are off by a mean 17%, 27% and 15%, or with signs −14%, −27% and −9% (mark 15%). That misses.", "Undoped oxides' lattice constants at room temperature, in r²SCAN+rVV10, PBEsol and the LDA: 12 values are off by a mean 0.2%, 0.3% and 1.2%, or with signs −0.2%, −0.3% and −1.2% (mark 0.5%). That passes.", "Undoped oxides' optical permittivity, which for the first method is PBEsol's on its structure, in r²SCAN+rVV10, PBEsol and the LDA: 7 values are off by a mean 15%, 16% and 15%, or with signs 15%, 16% and 15% (mark 10%). That misses.", "Undoped oxides' gaps, mostly optical ones, in HSE06, the dielectric-dependent hybrid, r²SCAN+rVV10, PBEsol and the LDA: 18 values are off by a mean 8%, 6%, 29%, 42% and 40%, or with signs −2.6%, 3.0%, −29%, −42% and −40% (mark 10%); 11 changes are off by 38%, 20%, 38%, 48% and 43% of their mean size (mark 50%); the sign is right in 10, 11, 10, 9 and 10 of 11 (mark 80%). That passes.", "A ferroelectric cell's permittivity is that of one frozen domain. So a dopant or strain that makes it more polar can lower it here, and yet raise it at room temperature, by bringing the Curie point nearer. No such permittivity has a check against measurements.", "A finer k-mesh moved a soft mode's force constant by up to 0.1 eV/Å² in rutile, anatase and SrTiO₃, which is about 3% of a permittivity of 100, and 30% of one of 1,000. Equivalent axes can differ by as much. Four cases were repeated whole on finer meshes, which moved their gaps by under 1%.", "In the first 63 repeats in Quantum ESPRESSO, with other potentials, PBEsol's 1/ε differed by a median 3%. Soft crystals differed more: KTaO₃'s permittivity was about 330 here and 2,500 there, and BaO's 109 and 75.", "A doped cell is one arrangement, and not an average over them. So the arrangement, and the cell's shape, can decide the sign of a change, and of a trend with the share.", "The learned potential slightly favours polar forms. Of the first 135 cells that were searched again from another seed, two ended lower, by 1 and 4 meV per formula unit. "], "doubts": ["Some of these results are doubtful; see the notes after them."], "static_permittivity_along_a_b_c": {"r²SCAN+rVV10": [51.7, 49.3, 28.3], "PBEsol": [49.6, 55.5, 28.9], "LDA": [121, 45.1, 27.3]}, "mean_static_permittivity": {"r²SCAN+rVV10": 43.1, "PBEsol": 44.6, "LDA": 64.5}, "principal_static_permittivities": {"r²SCAN+rVV10": [25.4, 48.8, 55.2], "PBEsol": [25.9, 50.5, 57.5], "LDA": [25.8, 45.3, 122]}, "optical_permittivity_along_a_b_c": {"PBEsol on the r²SCAN+rVV10 structure": [6.37, 6.48, 5.99], "PBEsol": [6.33, 6.47, 5.98], "LDA": [6.55, 6.6, 6.09]}, "along b (the most polarisable axis in PBEsol)": {"static_permittivity's_numerical_range": {"r²SCAN+rVV10": [48.4, 50.3], "PBEsol": [54.1, 57.1], "LDA": [44.4, 45.9]}, "permittivity_between_fields_of_±1_MV_per_cm": {"r²SCAN+rVV10": 49.2, "PBEsol": 54.3, "LDA": 44.9}, "polarisation_gained_in_each_field_uC_per_cm2": {"r²SCAN+rVV10": [4.29, 4.24], "PBEsol": [4.65, 4.8], "LDA": [3.95, 3.82]}, "energy_stored_in_each_field_J_per_cm3": {"r²SCAN+rVV10": [2.15, 2.1], "PBEsol": [2.29, 2.36], "LDA": [1.98, 1.89]}}, "soft_mode_along_a_b_c_per_cm": {"r²SCAN+rVV10": [130, 138, 229], "PBEsol": [237, 126, 223], "LDA": [34, 230, 331]}, "its_share_of_the_ions'_permittivity": {"r²SCAN+rVV10": [0.12, 0.14, 0.12], "PBEsol": [0.1, 0.14, 0.11], "LDA": [0.21, 0.32, 0.14]}, "the_cell's_lowest_and_highest_optical_vibration_per_cm": {"PBEsol": [47, 908]}, "gap_eV": {"r²SCAN+rVV10": 1.9, "PBEsol": 1.57, "LDA": 1.44, "HSE06": 2.81, "dielectric-dependent hybrid": 2.83}, "dielectric-dependent_hybrid's_share_of_exact_exchange": 0.159, "space_group": {"r²SCAN+rVV10": "P1, with a polar distortion", "PBEsol": "P1, with a polar distortion", "LDA": "P1, with a polar distortion"}, "a_b_c_A": {"r²SCAN+rVV10": [3.835, 3.779, 10.325], "PBEsol": [3.843, 3.783, 10.308], "LDA": [3.79, 3.752, 10.262]}, "angles_deg": {"r²SCAN+rVV10": [89.6, 90.4, 89.9], "PBEsol": [89.8, 90.3, 89.9], "LDA": [90.2, 90.5, 90.0]}, "volume_per_formula_unit_A3": {"r²SCAN+rVV10": 37.4, "PBEsol": 37.47, "LDA": 36.48}, "mean_polar_shift_of_Ti_along_a_b_c_A": {"r²SCAN+rVV10": [-0.017, 0.008, -0.071], "PBEsol": [-0.023, 0.008, -0.069], "LDA": [-0.001, 0.016, -0.076]}, "polarisation_of_the_ions'_shifts_by_formal_charges_uC_per_cm2": {"r²SCAN+rVV10": 5.9, "PBEsol": 5.6, "LDA": 6.4}, "what_explains_them_in_r²SCAN+rVV10": {"by_element": {"Ti": {"mean_bond_A": 1.937, "shortest_bond_A": 1.765, "coordination": 5.6, "largest_shift_A": 0.36, "mean_PBEsol_born_charge_along_a_b_c_e": [6.21, 6.26, 5.31]}, "Bi": {"mean_bond_A": 2.291, "shortest_bond_A": 2.203, "coordination": 5.6, "largest_shift_A": 0.07, "mean_PBEsol_born_charge_along_a_b_c_e": [4.7, 4.34, 5.01]}, "Ta": {"mean_bond_A": 1.971, "shortest_bond_A": 1.933, "coordination": 5.9, "largest_shift_A": 0.16, "mean_PBEsol_born_charge_along_a_b_c_e": [7.06, 8.77, 7.58]}, "O": {"largest_shift_A": 0.7, "mean_PBEsol_born_charge_along_a_b_c_e": [-3.06, -3.17, -2.78]}}, "framework's_bonds": {"ideal": 48, "lost": 1, "new": 0}, "valence_edge": {"over_the_mean_potential_at_the_oxygen_cores_eV": 123.07, "elements'_shares": {"O": 0.74, "Bi": 0.19, "Ti": 0.06}}, "conduction_edge": {"over_the_mean_potential_at_the_oxygen_cores_eV": 124.97, "elements'_shares": {"Ti": 0.92, "Ta": 0.05}}}, "changes": {"from": "anatase TiO₂, stress-free", "1000 over the mean static permittivity": {"r²SCAN+rVV10": 2.2, "PBEsol": 3.1, "LDA": -6.9, "methods_agree_on_the_sign": "no"}, "the permittivity between fields of ±1 MV/cm along the most polarisable axis": {"r²SCAN+rVV10": -8.1, "PBEsol": -8.3, "LDA": -8.2, "methods_agree_on_the_sign": "yes"}, "the gap, in eV": {"r²SCAN+rVV10": -0.65, "PBEsol": -0.57, "LDA": -0.67, "HSE06": -0.88, "dielectric-dependent hybrid": -0.67, "methods_agree_on_the_sign": "yes"}}, "r²SCAN+rVV10_structure": {"cell_A": [[3.836, 3.781, -0.003], [3.833, -3.777, -0.029], [0.038, -0.035, -10.325]], "fractional_positions": {"Ti": "0.0063 0.5006 0.5331; 0.2400 0.2582 0.2252; 0.0097 0.9990 0.9957; 0.2425 0.7401 0.7675; 0.7383 0.2377 0.7670; 0.5089 0.4976 0.9958", "Bi": "0.4948 0.0119 0.5009", "Ta": "0.7510 0.7467 0.2339", "O": "0.0029 0.4882 0.2238; 0.0346 0.4723 0.7262; 0.9944 0.9882 0.8085; 0.4975 0.9979 0.2777; 0.2713 0.2293 0.0367; 0.2070 0.2983 0.4340; 0.5015 0.0015 0.7370; 0.0039 0.9942 0.1921; 0.2012 0.7724 0.5792; 0.2378 0.7305 0.9613; 0.5152 0.5099 0.8087; 0.7359 0.3033 0.5821; 0.7360 0.7645 0.0367; 0.8004 0.7013 0.4226; 0.7675 0.2601 0.9617; 0.5011 0.4962 0.1925"}}, "notes_on_the_results": {"doubts": ["In r²SCAN+rVV10, PBEsol and the LDA the cell is polar, so its permittivity may be a frozen ferroelectric's, and far from that at room temperature."]}, "run_times": ["a search with the learned potential PET-MAD (24 atoms): 182 s on 16 vCPUs (AMD EPYC).", "PBEsol relaxation in VASP, 4 runs (24 atoms): 204 to 636 s each on 16 vCPUs (AMD EPYC, Intel Xeon).", "PBEsol forces on displaced atoms in VASP, 6 runs (24 atoms): 856 to 1,670 s each on 16 vCPUs (AMD EPYC, Intel Xeon).", "r²SCAN+rVV10 relaxation in VASP, 2 runs (24 atoms): 679 to 1,285 s each on 16 vCPUs (AMD EPYC).", "PBEsol permittivity and Born charges by perturbation theory in VASP, 2 runs (24 atoms): 896 to 966 s each on 16 vCPUs (AMD EPYC, Intel Xeon).", "r²SCAN+rVV10 forces on displaced atoms in VASP, 5 runs (24 atoms): 487 to 1,559 s each on 16 vCPUs (AMD EPYC, Intel Xeon).", "r²SCAN+rVV10 relaxation under constant forces in VASP, 3 runs (24 atoms): 1,108 to 1,327 s each on 16 vCPUs (AMD EPYC).", "r²SCAN+rVV10 levels on a fine mesh in VASP (24 atoms): 729 s on 16 vCPUs (Intel Xeon).", "PBEsol relaxation under constant forces in VASP, 2 runs (24 atoms): 153 to 300 s each on 16 vCPUs (AMD EPYC, Intel Xeon).", "PBEsol levels on a fine mesh in VASP, 2 runs (24 atoms): 421 to 454 s each on 16 vCPUs (AMD EPYC).", "LDA relaxation in VASP (24 atoms): 652 s on 16 vCPUs (AMD EPYC).", "LDA forces on displaced atoms in VASP, 5 runs (24 atoms): 120 to 902 s each on 16 vCPUs (AMD EPYC, Intel Xeon).", "LDA permittivity and Born charges by perturbation theory in VASP (24 atoms): 755 s on 16 vCPUs (AMD EPYC).", "LDA relaxation under constant forces in VASP, 2 runs (24 atoms): 163 to 188 s each on 16 vCPUs (AMD EPYC).", "LDA levels on a fine mesh in VASP (24 atoms): 526 s on 16 vCPUs (AMD EPYC).", "HSE06 single point in VASP (24 atoms): 1,322 s on 32 vCPUs (AMD EPYC).", "dielectric-dependent hybrid single point in VASP (24 atoms): 851 s on 32 vCPUs (AMD EPYC)."]}